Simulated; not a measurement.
{"material": "amorphous W₆₃Ti₁₉Al₁₈", "nominal_atomic_percent": {"Al": 18.0, "Ti": 19.0, "W": 63.0}, "how_its_cells_were_made": "The learned potential PET-MAD-S 1.6 cooled 6 melts of about 100 atoms (starting temperature 3000 to 3300 K) at 33 to 310 K/ps, with its pressure corrected to DFT's, to 45% of their starting temperature, and then to 300 K in a few ps. VASP, in r²SCAN at one k-point, without spin, then relaxed each glass's atoms and volume at 0 K. So fast a quench leaves more disorder than a real glass has, and the composition may really crystallise or unmix.", "cell": "Number 6 of 6. One cell's values scatter about the glass's.", "atoms_in_the_cell": {"Al": 18, "Ti": 19, "W": 63}, "structure": {"method": "A learned potential's quench, relaxed in r²SCAN by VASP.", "cubic_cell_side_angstrom": 11.768, "positions_angstrom": {"Al": [[8.8, 9.37, 2.16], [10.49, 11.68, 6.07], [0.13, 6.89, 6.5], [10.22, 9.13, 6.34], [4.6, 5.11, 3.71], [4.76, 10.48, 10.45], [0.68, 1.13, 4.34], [2.12, 2.09, 2.26], [5.89, 3.32, 11.67], [6.59, 6.36, 7.9], [1.98, 5.17, 7.5], [2.98, 9.57, 8.96], [5.11, 7.36, 5.41], [7.24, 7.47, 3.07], [10.73, 7.84, 2.06], [7.97, 1.29, 5.74], [7.27, 10.98, 7.25], [0.2, 5.5, 10.01]], "Ti": [[4.74, 7.23, 1.9], [0.9, 10.24, 7.31], [8.39, 4.41, 0.07], [1.1, 3.68, 0.22], [4.7, 2.72, 2.24], [9.34, 9.4, 11.05], [4.77, 4.59, 6.4], [10.98, 10.26, 3.59], [8.91, 1.65, 8.28], [4.3, 7.61, 10.62], [6.7, 9.09, 0.25], [4.09, 9.71, 1.26], [7.42, 11.19, 9.98], [8.61, 11.76, 1.18], [2.46, 0.41, 9.41], [3.34, 0.41, 0.45], [10.63, 2.48, 6.0], [4.11, 0.15, 3.15], [7.3, 5.67, 4.9]], "W": [[11.54, 7.81, 11.36], [8.71, 3.27, 3.93], [5.94, 0.24, 0.73], [1.76, 1.37, 6.77], [0.84, 0.98, 11.27], [5.51, 8.98, 8.0], [10.17, 5.03, 5.27], [4.0, 6.8, 8.0], [8.51, 7.07, 0.64], [1.73, 10.86, 2.46], [3.1, 2.99, 4.69], [1.58, 8.09, 2.3], [6.3, 2.17, 7.82], [9.24, 5.48, 2.7], [2.58, 11.19, 5.24], [1.01, 8.87, 4.82], [7.45, 8.4, 6.01], [3.15, 8.82, 6.49], [6.71, 0.66, 3.52], [9.78, 10.64, 8.49], [2.11, 9.57, 11.48], [7.9, 4.22, 9.19], [3.6, 9.1, 3.8], [11.53, 0.86, 1.84], [6.21, 9.9, 2.86], [2.76, 5.04, 9.94], [9.43, 6.24, 10.15], [8.1, 3.83, 6.65], [5.19, 4.5, 9.39], [10.81, 8.01, 8.74], [9.7, 0.93, 3.69], [5.4, 10.31, 5.32], [11.55, 3.48, 3.17], [3.58, 2.75, 8.04], [6.5, 6.11, 11.08], [9.59, 7.55, 4.5], [0.23, 10.24, 9.96], [4.28, 11.47, 7.66], [0.93, 4.14, 5.46], [7.88, 1.91, 10.84], [1.65, 7.5, 9.18], [6.15, 3.13, 4.6], [1.11, 3.03, 9.08], [7.46, 2.48, 1.8], [4.82, 1.29, 5.71], [8.35, 10.44, 4.59], [11.52, 0.93, 8.53], [2.01, 6.57, 0.18], [10.01, 2.69, 1.08], [10.45, 3.33, 10.31], [9.09, 6.57, 7.13], [4.07, 5.03, 0.64], [8.09, 8.6, 8.71], [11.08, 5.41, 0.82], [3.29, 2.7, 11.06], [2.61, 6.36, 4.95], [0.16, 6.28, 3.72], [5.14, 1.32, 9.99], [2.15, 5.0, 2.56], [11.37, 10.22, 0.83], [10.57, 4.43, 7.92], [6.58, 5.01, 2.0], [10.04, 0.44, 10.75]]}}, "density": {"method": "The volume that VASP's r²SCAN gave after the learned potential's quench.", "known_error": "Against 31 measured amorphous metals it was 3% high on average, and its root-mean-square error in a change was 9%.", "g_per_cm3": 13.2}, "resistivity": {"method": "Calculated by the Kubo–Greenwood formula, in r²SCAN without spin, by our plane-wave PAW DFT code, at 500 eV on a shifted 3×3×3 mesh. The formula's delta function is broadened to a half-width of 0.1 eV at 1/e of its height. The conductivity is averaged over the axes. The structure is VASP's relaxed one, with no thermal motion, so the temperature enters only by the Fermi function. Spin–orbit coupling, localisation beyond the cell, and a real sample's impurities, voids and surfaces are left out.", "known_error": "It narrowly missed our bar on 93 measured amorphous metals with under 40% of Mn, Fe and Co. It was about 10% low on average, and the root-mean-square error of the logarithm was 26% (32% among films), against 53% for one constant. By a split made afterwards, the 71 that are based on transition metals give 21% against 28%, with 83% of clearly different pairs in the right order, where our bar is 85%. All ten that measure over 300 µΩ cm came out at 0.4 to 0.7 of that. Only one of the 93 held nitrogen, and none was a boride or phosphide of an early transition metal.", "cautions": ["Some of these results are doubtful; see the notes after them."], "at_300_k_microohm_cm": 158.0, "at_other_broadenings_microohm_cm": {"0.05 eV": 168.0, "0.2 eV": 159.0, "0.4 eV": 158.0}, "notes_on_the_results": {"cautions": ["In this cell, the program found no broadening at which the conductivity is level at 300 K.", "Among the checked alloys that were calculated at 100 to 200 µΩ cm, one constant did as well as this method (22%), so a small difference from another such alloy may not be real."]}}, "density_of_states": {"method": "Our sums over the same levels, in r²SCAN without spin, by our plane-wave PAW DFT code, each broadened by exp(−x²/s²) with s = 0.15 eV, and counting both spins.", "known_error": "It wasn't checked against measurements. A measured Sommerfeld coefficient is larger than the bare one, by the electrons' coupling to vibrations and spins.", "at_the_fermi_level_per_ev_and_atom": 0.7}, "run_times": ["r²SCAN ground state and Kubo–Greenwood sums in our DFT code (100 atoms): 243 s on 16 vCPUs (AMD EPYC)."]}